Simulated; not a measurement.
{"formula": "SiNF", "space_group": "Pmn2_1", "property": "core-level shift in X-ray photoemission", "of": {"line": "N 1s", "reference": "TiN, in space group 225"}, "method": {"name": "r²SCAN without spin–orbit coupling, with a core electron taken out of one atom in a supercell of 48 atoms, and the valence electrons relaxed (ΔSCF). Our own script subtracts the reference crystal's result", "program": "VASP 6.6.1, with our DFT code and pydefect 0.10.1 for a charged supercell's images", "known_error": "Our only tests on halides were five lines of Cl, Br and I, whose shifts lay from 0.3 eV below rough measured ones to 1.7 above them, and in oxides with a gap most shifts were about 1 eV too high."}, "notes": ["The hole leaves the supercell charged. The screening part includes a correction of +0.90 eV for its periodic images, with the electrons' permittivity of 2.4 to 3.1 that our DFT code gives in r²SCAN.", "Counted from the valence band's top, as the known error's measurements of such crystals are too, a shift tells as much of that top as of the atom's charge. Counted from the Fermi level, as most spectra are, the line would lie higher by up to that top's real distance from the conduction band. The top is r²SCAN's, whose error differs between kinds of state, so a small shift between two crystals with unlike tops may be the functional's.", "A positive shift is a higher binding energy than the reference's. The initial-state part is from the level's depth in the ground state, and the screening part is positive where the hole is screened less well than in the reference. Satellites, vibrations and surfaces are left out.", "The level's depth is from the crystal's own cell, and the screening part from two runs of the supercell with the same settings, with the hole and without. There the hole's atom is a species of its own, and the others may have softer PAW files.", "The reference was calculated at its measured structure.", "The remaining notes are on the crystal's structure and ground state.", "The gap in r²SCAN+rVV10 is typically 20 to 30% too narrow, by our tests."], "caution": "The crystal's structure or ground state is in some doubt; see the notes after the results.", "values": {"binding_energy_from_the_valence_band_top_eV": 396.37, "binding_energy_shift_eV": -0.8, "initial_state_part_eV": -3.2, "screening_part_eV": 2.4, "counted_from": "the valence band's top", "reference_counted_from": "the Fermi level"}, "structure": {"cell": {"a": 2.892, "b": 4.823, "c": 4.829}, "sites": [["Si", "2a", 0, 0.1114, 0], ["N", "2a", 0, 0.984, 0.3332], ["F", "2a", 0, 0.4399, 0.0243]], "relaxed_in": "r²SCAN+rVV10", "starting_structure": "a calculated one from the Alexandria database"}, "ground_state": {"method": "r²SCAN+rVV10", "program": "our DFT code", "energy_above_hull_meV_per_atom": 13, "magnetic_order": "none"}, "notes_on_the_results": {"notes": ["The remaining notes are on the crystal's structure and ground state.", "The crystal lies 13 meV per atom above another structure of this formula, one from our own calculations in space group Pca2_1."]}, "run_times": {"this_property": ["Our DFT code, r²SCAN DFPT permittivity and Born charges with their ground state (6 atoms, 128 k-points, further k-points of its own for the field's response): 14 s on 4 vCPUs (AMD EPYC).", "pydefect, image-charge correction: 2 s on 4 vCPUs (AMD EPYC).", "Its runs, timed or not, include those on its reference."]}}